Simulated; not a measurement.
{"formula": "Li2InAlF6", "space_group": "Imm2", "property": "electric field gradients and quadrupole couplings", "method": {"name": "r²SCAN", "program": "dft", "known_error": "In our tests on 74 crystals, 83 quadrupole couplings of various elements lay typically 10% from the measured ones, and within 25% four times in five, though small ones can be far off."}, "notes": ["The gradients are for atoms at rest. Vzz is the tensor's principal value of largest size. A coupling is the size of eQVzz/h, for the isotope's tabulated quadrupole moment Q (Stone, IAEA, INDC(NDS)-0833, 2021). A site's number counts its element's sites in the structure's order.", "Spin–orbit coupling is left out, which can move the gradients at and beside In. In our tests it moved some heavy elements' by next to nothing, and Bi's in Bi₂Se₃ by over half.", "The remaining notes are on the crystal's structure and ground state.", "The gap of a halide in r²SCAN is typically 25 to 35% too narrow, by our tests."], "caution": "Some of these results are doubtful; see the notes after them.", "values": {"sites": {"Li": {"Vzz_1e21_V_per_m2": 0.095, "asymmetry": 0.24, "isotope": "7Li", "quadrupole_coupling_size_MHz": 0.092, "highest_NQR_line_MHz": 0.046}, "In": {"Vzz_1e21_V_per_m2": 4.19, "asymmetry": 0.96, "isotope": "115In", "quadrupole_coupling_size_MHz": 78.2, "highest_NQR_line_MHz": 12.0}, "Al": {"Vzz_1e21_V_per_m2": 0.29, "asymmetry": 0.25, "Vzz_axis": "along c (towards a neighbouring F)", "isotope": "27Al", "quadrupole_coupling_size_MHz": 1.04, "highest_NQR_line_MHz": 0.31}, "F1": {"Vzz_1e21_V_per_m2": 6.05, "asymmetry": 0.39}, "F2": {"Vzz_1e21_V_per_m2": 5.28, "asymmetry": 0.01}, "F3": {"Vzz_1e21_V_per_m2": 6.76, "asymmetry": 0.32}}}, "structure": {"cell": {"a": 5.709, "b": 7.232, "c": 6.218}, "sites": [["Li", "4d", 0, 0.3041, 0], ["In", "2a", 0, 0, 0.407], ["Al", "2b", 0, 0.5, 0.5], ["F", "2b", 0, 0.5, 0.2091], ["F", "2b", 0, 0.5, 0.7957], ["F", "8e", 0.2243, 0.3228, 0.506]], "relaxed_in": "r²SCAN", "starting_structure": "a calculated one from the Alexandria database"}, "ground_state": {"method": "r²SCAN", "program": "dft", "energy_above_hull_meV_per_atom": 57, "magnetic_order": "none"}, "notes_on_the_results": {"notes": ["By Löwdin's projections, Al's p orbital along the axis of Vzz holds 0.37 electrons, and the two across it 0.37 each on average. These counts move charge from anions to cations, so they compare only between sites with like neighbours, and to about 0.03 electron. In our tests an imbalance of under 0.2 electron followed the gradient poorly.", "Where the asymmetry is near 1, Vzz's sign and axis say little."]}, "run_times": {"this_property": ["r²SCAN single point with electric field gradients (10 atoms, 288 k-points): 14 s on 4 vCPUs (Intel Xeon).", "r²SCAN single point (10 atoms, 288 k-points): 18 s on 4 vCPUs (Intel Xeon).", "Together these used 2.1 vCPU-minutes."]}}